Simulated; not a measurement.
{"formula": "Yb", "space_group": "Fm-3m", "property": "relaxed structure and ground state", "method": {"name": "r²SCAN+rVV10", "program": "dft", "spin_orbit_shift_from": {"band gap": "r²SCAN+rVV10+SOC"}, "in_general": "The crystal is relaxed with density functional theory in a plane-wave PAW code, using r²SCAN+rVV10, with spin. That is r²SCAN, a meta-GGA functional, with the nonlocal rVV10 term for dispersion forces. DFT starts from a learned potential's guess (PET-MAD or PET-OMat) where that lies near the starting structure, and from the starting structure too where the guess goes far. A few collinear magnetic orders are tried wherever a moment survives, and the relaxation keeps the starting symmetry unless such an order lowers it. All this is at 0 K, for perfectly ordered crystals, without zero-point energy, spin–orbit coupling or a Hubbard U.", "caveats": ["r²SCAN binds trivalent Yb too weakly, by about 0.6 eV for each Yb atom beyond its usual error, and divalent YbCl₂ by 0.4, in our tests against measurement. It also puts Yb's filled 4f levels too high, which narrows the gap of a compound of divalent Yb or closes it."]}, "notes": ["r²SCAN binds trivalent Yb too weakly, by about 0.6 eV for each Yb atom beyond its usual error, and divalent YbCl₂ by 0.4, in our tests against measurement. It also puts Yb's filled 4f levels too high, which narrows the gap of a compound of divalent Yb or closes it."], "values": {"volume_Å3_per_atom": 34.01, "density_g_per_cm3": 8.45, "formation_energy_eV_per_atom": 0.0, "cohesive_energy_eV_per_atom": 2.24, "band_gap_eV": 0.0, "formation_energy_with_spin_orbit_eV_per_atom": 0.0, "band_gap_with_spin_orbit_eV": 0.05, "magnetic_order": "none"}, "structure": {"cell": {"a": 5.143}, "sites": [["Yb", "4a", 0, 0, 0]], "relaxed_in": "r²SCAN+rVV10", "starting_structure": "a measured one from the Crystallography Open Database", "before_relaxation": {"space_group": "Fm-3m", "cell": {"a": 5.486}, "sites": [["Yb", "4a", 0, 0, 0]]}}, "measured": ["Measured at an unlisted temperature: a = 5.486 Å (Spedding et al., Acta Crystallographica, 1956; COD 9010997). The relaxed volume is 17.6% smaller."], "notes_on_the_results": {"notes": ["Relaxed Yb: space group Fm-3m, 1 atom in the primitive cell, 34.01 Å³ per atom, 8.45 g/cm³", "Neighbours: Yb has 12 Yb at 3.64 Å [cuboctahedron].", "Formation energy: 0.000 eV per atom, from fcc Yb (space group Fm-3m).", "Magnetism: no moments. No lower state came from starting with parallel spins.", "Band gap (r²SCAN+rVV10): none, or under 0.05 eV, as the valence and conduction bands touch or nearly do. They are at most 0.03 eV apart, and the search goes no further. The density of states at the Fermi level, averaged over about 0.1 eV, is 0.70 per eV per atom.", "Band gap in r²SCAN+rVV10, with spin–orbit coupling: 0.05 eV. Without it there is none, or at most 0.03 eV. The gaps alone don't show whether the coupling has inverted the bands.", "In r²SCAN+rVV10 the coupling hardly changes the formation energy."]}, "run_times": {"this_calculation": ["r²SCAN+rVV10 single point, 4 runs (1 atom): from 3 s (12×12×12 k-mesh, light settings) to 14 s (6×6×6 k-mesh, spin-polarised) on 4 vCPUs (AMD EPYC), summing to 32 s.", "r²SCAN+rVV10 relaxation, 3 runs (1 atom): from 7 s (8×8×8 k-mesh, 4 steps) to 98 s (2,000 k-points, spin-polarised, 9 steps) on 4 vCPUs (AMD EPYC), summing to 2.0 min.", "r²SCAN+rVV10 single point with band energies (1 atom, 11×11×11 k-mesh, bands at 201 k-points): 6 s on 4 vCPUs (AMD EPYC).", "r²SCAN+rVV10 single point with density of states (1 atom, 16×16×16 k-mesh): 6 s on 4 vCPUs (AMD EPYC).", "r²SCAN+rVV10+SOC single point with density of states (1 atom, 16×16×16 k-mesh): 23 s on 4 vCPUs (AMD EPYC).", "r²SCAN+rVV10+SOC single point with band energies, 2 runs (1 atom, 16×16×16 k-mesh): 20 s (bands at 10 k-points) and 31 s (with a search for the band edges over many further k-points) on 4 vCPUs (AMD EPYC).", "Together these used 16 vCPU-minutes."]}}